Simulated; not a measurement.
{"formula": "LaCl3", "space_group": "P6_3/m", "property": "lattice thermal conductivity", "of": {"temperature_K": 300}, "method": {"name": "the phonons' Boltzmann equation with three-phonon, four-phonon and isotope scattering, and wave-like tunnelling between branches, on forces from r²SCAN+rVV10", "program": "The DFT code, phono3py 4.13 and FourPhonon 1.3, with our own scripts for the force constants", "known_error": "In our test of r²SCAN near 300 K on 44 crystals that are bonded in three dimensions, it lay typically 13% above single crystals' measured values and 50% above polycrystals', and one in ten was off by a factor of 2."}, "notes": ["The conductivity is a mean over directions, for the perfect lattice as it is at 0 K, whether or not that survives to this temperature.", "The force constants were fitted to the forces in 108 randomly displaced supercells, with Born charges found by perturbation theory with r²SCAN.", "The strongest bonds set the cubic forces' share, which says little of a loosely held atom.", "The carriers' medians are weighted by the heat that each mode carries, and that of the free path needn't be the product of the other two. These medians follow whichever modes still carry the heat, so more scattering can raise them.", "Branches are counted from the lowest at each wavevector.", "The phonons' mesh has 1,377 wavevectors, and a listed mode's share of the heat is that of all its equivalent wavevectors together. The modes nearest Γ also stand for the longer waves that the mesh misses, so their shares, and those of the lowest frequencies, depend on the mesh.", "Tunnelling between branches is in the conductivity, and is left out of the shares of the heat and of the medians.", "Wavevectors q are in the reciprocal axes of the conventional cell.", "The remaining notes are on the crystal's structure and ground state.", "The gap of a halide in r²SCAN+rVV10 is typically 25 to 35% too narrow, by our tests."], "caution": "Some of these results are doubtful; see the notes after them.", "values": {"conductivity_W_per_m_K": 2.7, "conductivity_by_axis_W_per_m_K": {"a": 2.2, "b": 2.2, "c": 3.6}, "isotopically_pure_conductivity_W_per_m_K": 2.7, "conductivity_in_100_nm_grains_W_per_m_K": 2.0, "conductivity_by_axis_within_one_100_nm_grain_W_per_m_K": {"a": 1.6, "b": 1.6, "c": 2.8}, "frequency_below_which_heat_is_carried_in_100_nm_grains_cm-1": {"50%": 57, "90%": 166}, "percent_of_heat_by_the_lowest_three_branches_in_100_nm_grains": 71, "lattice_thermal_diffusivity_mm2_per_s": 1.8, "isochoric_heat_capacity_MJ_per_m3_K": 1.49, "heat_carriers": {"median_free_path_nm": 19, "median_speed_km_per_s": 2.1, "median_lifetime_ps": 7.3, "percent_of_heat_capacity_that_carries_half_the_heat": 1.7}, "frequency_below_which_heat_is_carried_cm-1": {"50%": 47, "90%": 147}, "percent_of_heat_by_frequency_cm-1": {"0 to 20": 16, "20 to 40": 26, "40 to 60": 21, "60 to 80": 14, "80 to 100": 6, "100 to 120": 2, "120 to 140": 2, "140 to 160": 3, "160 to 180": 3, "180 to 200": 3, "over 200": 2}, "percent_of_heat_by_branch": {"1": 25, "2": 22, "3": 32, "4": 3, "5": 3, "6": 2, "7 to 24": 13}, "modes_that_carry_the_most_heat": [{"branch": 3, "at": "q = (1/9, 0, 0)", "equivalent_wavevectors": 6, "frequency_cm-1": 21, "speed_km_per_s": 3.6, "lifetime_ps": 56, "percent_of_heat": 5.0}, {"branch": 3, "at": "q = (1/9, 0, 1/17)", "equivalent_wavevectors": 12, "frequency_cm-1": 32, "speed_km_per_s": 4.3, "lifetime_ps": 19, "percent_of_heat": 3.8}, {"branch": 1, "at": "q = (1/9, 0, 1/17)", "equivalent_wavevectors": 12, "frequency_cm-1": 14, "speed_km_per_s": 2.0, "lifetime_ps": 66, "percent_of_heat": 2.9}, {"branch": 1, "at": "q = (1/9, 0, 0)", "equivalent_wavevectors": 6, "frequency_cm-1": 11, "speed_km_per_s": 1.9, "lifetime_ps": 120, "percent_of_heat": 2.7}, {"branch": 3, "at": "q = (0, 0, 1/17)", "equivalent_wavevectors": 2, "frequency_cm-1": 20, "speed_km_per_s": 4.4, "lifetime_ps": 79, "percent_of_heat": 2.7}, {"branch": 2, "at": "q = (1/9, 0, 1/17)", "equivalent_wavevectors": 12, "frequency_cm-1": 16, "speed_km_per_s": 2.3, "lifetime_ps": 44, "percent_of_heat": 2.5}, {"branch": 2, "at": "q = (1/9, 0, 0)", "equivalent_wavevectors": 6, "frequency_cm-1": 16, "speed_km_per_s": 2.7, "lifetime_ps": 52, "percent_of_heat": 2.5}, {"branch": 3, "at": "q = (1/9, 0, 2/17)", "equivalent_wavevectors": 12, "frequency_cm-1": 47, "speed_km_per_s": 4.2, "lifetime_ps": 11, "percent_of_heat": 1.7}], "heat_capacity_weighted_anharmonic_linewidth_percent_of_frequency": 2.1, "cubic_forces_at_classical_thermal_displacements_percent_of_harmonic": 17, "four_phonon_percent_of_heat_carrying_phonons_scattering": 5, "tunnelling_percent_of_conductivity": 7}, "structure": {"cell": {"a": 7.461, "c": 4.37}, "sites": [["La", "2c", "1/3", "2/3", 0.25], ["Cl", "6h", 0.3861, 0.0859, 0.25]], "relaxed_in": "r²SCAN+rVV10", "starting_structure": "a calculated one from the Materials Project"}, "ground_state": {"method": "r²SCAN+rVV10", "program": "dft", "energy_above_hull_meV_per_atom": 0, "magnetic_order": "none"}, "notes_on_the_results": {"notes": ["The conductivity would be 5% higher without four-phonon scattering, and unchanged in the relaxation-time approximation.", "Our own correction for the longest sound waves, which phono3py's mesh samples poorly, gives 9% of the conductivity.", "The grains' walls are taken to scatter every phonon. The conductivity in grains includes 0.18 W/(m K) of tunnelling, which was calculated again with the walls' scattering added to the modes' widths. The values by axis within one grain include tunnelling.", "Tunnelling isn't calculated again for the mean values without four-phonon scattering and with one isotope of each element, but is held at 0.18 W/(m K).", "By the fitted force constants, the lowest optical mode at Γ is 84 cm⁻¹, moving the atoms mostly along c, with 93% of its kinetic energy on La; and the lowest mode of the waves that double the cell, at M, is 33 cm⁻¹, moving the atoms mostly perpendicular to c, with 61% of its kinetic energy on La and 39% on Cl. Under 40 cm⁻¹ the fit can be off by tens of cm⁻¹, and can hide a weak instability. A mode can be low because its atoms are heavy, so these shares needn't show which atom is held most loosely.", "A separate calculation of its harmonic spectrum, by frozen waves, found no imaginary mode at its own wavevectors.", "The remaining notes are on the crystal's structure and ground state.", "Learned potentials relaxed some other structures of this formula and put them higher, and DFT didn't calculate them, so one may still be lower."]}, "run_times": {"this_property": ["Drawing of randomly displaced supercells: 1 s on 4 vCPUs (AMD EPYC).", "r²SCAN+rVV10 single point, 74 runs: from 9 s (24 atoms, 4 k-points) to 31 s (40 atoms, 4 k-points) on 4 vCPUs (AMD EPYC), summing to 23 min.", "r²SCAN+rVV10 single point, 38 runs: from 8 s to 25 s (both of those: 32 atoms, 2×2×2 k-mesh) on 16 vCPUs, summing to 7.3 min.", "r²SCAN DFPT permittivity and Born charges with their ground state (8 atoms, 54 k-points, further k-points of its own for the field's response): 23 s on 4 vCPUs (AMD EPYC).", "phono3py and FourPhonon, phonon Boltzmann transport with three-phonon scattering and randomly sampled four-phonon processes, after a fit of force constants to given forces (8 atoms, 1,377 three-phonon q-points): 5.3 min on 16 vCPUs (AMD EPYC).", "Together these used 4.9 vCPU-hours."]}}